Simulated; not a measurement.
{"formula": "ZnP2", "space_group": "P2_1/c", "property": "point defect", "of": {"defect": "interstitial H"}, "method": {"name": "r²SCAN supercell at one k-point, searched from several starting structures in PBEsol, corrected for its size, and set against HSE06's band edges, with the energies of the states that are stable or nearly so from a larger supercell of 96 atoms", "program": "VASP 6.6.1, with our DFT code for the band edges and the permittivity, and pydefect 0.10.1 for the correction", "known_error": "This sort of defect wasn't checked systematically, but donors' levels deeper than 0.1 eV were 0.4 eV from measured ones on average, and anion vacancies' 0.6 eV; formation energies were 0.5 eV off for Schottky and Frenkel pairs, nearly all in halides, and a like calculation of neutral oxygen vacancies was 0.8 eV off; those tests had no larger supercell."}, "notes": ["Charges from +1 to −1 were calculated, in a supercell of 48 atoms whose images lie 10.3 Å apart. There, at one mean-value k-point, away from Γ, VASP relaxed 39 defect structures with PBEsol, and then, with r²SCAN, the best at each charge that the defect held. A relaxation stops, often at its first step in the second functional, once it is predicted to gain under 4 meV more in the first or 8 meV in the second, and that gain is counted. One that runs out of steps may have up to 50 meV left. The size correction (after Kumagai and Oba) uses a static permittivity of 9.7 to 10.9 by axis.", "H₂ is taken as no richer than at 1000 K and 1 bar, and all else is at 0 K.", "Only its likeliest places were calculated, so a lower one may have been missed. Only the nearest neighbours are listed, so longer bonds may be left out."], "caution": "Some of these results are doubtful; see the notes after them.", "structure": {"cell": {"a": 8.811, "b": 7.264, "c": 7.533, "beta": 102.34}, "sites": [["Zn", "4e", 0.082, 0.2471, 0.3945], ["Zn", "4e", 0.3923, 0.5962, 0.2243], ["P", "4e", 0.0766, 0.744, 0.8948], ["P", "4e", 0.2351, 0.5191, 0.44], ["P", "4e", 0.242, 0.5157, 0.9282], ["P", "4e", 0.3756, 0.573, 0.7165]], "relaxed_in": "r²SCAN", "starting_structure": "a calculated one from the Materials Project"}, "values": {"host_band_gap_eV": 1.45, "stable_charges": [1, -1], "transition_levels": [{"charges": "+1/-1", "above_valence_band_eV": 0.88, "below_conduction_band_eV": 0.57}], "formation_energy_with_fermi_level_at_valence_band_top_eV": {"+1": 1.03, "0": 2.29, "-1": 2.79}, "formation_energy_with_fermi_level_in_mid_gap_eV": 1.75, "growth_for_these_energies": {"favours_the_defect": "most", "chemical_potentials_from_elements_at_0_K_eV": {"H": -0.71}, "in_equilibrium_with": ["H₂ gas at 1000 K and 1 bar"]}, "capture_of_a_carrier": {"charge_before": 0, "captures": "electron", "zero_phonon_line_eV": 0.95, "relaxation_energy_eV": 0.82, "mean_phonon_energy_meV": null, "huang_rhys_factor": null, "classical_barrier_to_nonradiative_capture_eV": null, "emission_peak_if_radiative_eV": null, "emission_width_at_300_K_eV": null}}, "ground_state": {"method": "r²SCAN", "program": "our DFT code", "energy_above_hull_meV_per_atom": 0, "magnetic_order": "none"}, "notes_on_the_results": {"notes": ["Aligned by the mean electrostatic potential, HSE06's valence-band top lies 0.29 eV below r²SCAN's, and its conduction-band bottom 0.17 eV above r²SCAN's, whose gap is 0.98 eV with the supercell's settings. Unless it is said below, a deep level stays put while those edges move, so its depth changes by that edge's shift.", "With r²SCAN, VASP also relaxed the states that are stable or nearly so in a larger supercell, of 96 atoms whose images lie 12.6 Å apart, and corrected them likewise. That changed their energies by −0.03 eV at +1, 0.00 eV at 0 and +0.07 eV at −1. The results include those changes, while the structures, the relaxation that follows a capture and any other state's energy are the first cell's. Counting from the valence-band top, the first cell alone gave (+1/−1) at 0.83 eV.", "The level (+1/−1) takes more than one electron at once (negative U), and there the charge 0 lies 0.38 eV higher.", "At a charge of +1, it has 1 P at 1.41 Å. At a charge of −1, it has 1 P at 1.46 Å.", "At a charge of 0 the defect can capture an electron from the conduction-band bottom, which frees 0.95 eV. The atoms then rearrange, by 8.6 amu^½ Å in mass-weighted distance, and give 0.82 eV to phonons, so the emission peaks at 0.13 eV. An atom moves by 1.5 Å or more, so that distance is too long if a like site lies nearer. By the forces that set off that motion, the phonons' mean energy is 25 meV, and so the Huang–Rhys factor is 34. That makes the band 0.33 eV wide at half its height in the cold, and 0.50 eV at 300 K. The two states' parabolas cross 0.00 eV up, which is the classical barrier to capture without light. Any error in HSE06's gap passes into these energies. This capture is at the level (0/−1), 0.50 eV above the valence-band top and 0.95 eV below the conduction-band bottom. That isn't among the levels above, since the state at a charge of 0 misses being stable by 0.38 eV where it comes nearest. In that state, with one unpaired electron and 40% of the atoms' spin on four P, it has 1 P at 1.41 Å. One pair of parabolas doesn't describe so long a move, so the phonons' energy, the Huang–Rhys factor and the barrier can't be trusted. By these energies so much of what the capture frees goes to phonons that it would hardly give light, so its peak and width are only for information. In our tests in GaN, this method's emission peaks were 0.15 to 0.9 eV too low.", "H is bonded at −1 as it is at +1, so it isn't a hydride there, and the two electrons are on the host.", "Another form of this crystal is 1 meV per atom lower, so this one may be unstable to a distortion that this supercell can't hold.", "The remaining notes are on the crystal's structure and ground state.", "At its size, the gap in r²SCAN is typically 20 to 40% too narrow, by our tests, and can be under half the real one."]}, "run_times": {"this_property": ["Our DFT code, r²SCAN single point (24 atoms, 24 k-points): 12 s on 4 vCPUs (AMD EPYC).", "Our DFT code, HSE06 single point with band energies (24 atoms, 36 k-points, bands at 2 k-points): 2.0 min on 32 vCPUs (AMD EPYC).", "Our DFT code, r²SCAN single point with band energies (24 atoms, 40 k-points, bands at 4 k-points): 10 s on 16 vCPUs (AMD EPYC).", "Our DFT code, r²SCAN DFPT Γ-point phonons, permittivity and Born charges with their ground state (24 atoms, 54 k-points, 250-point k-mesh for the density and further k-points of its own for the field's response): 8.6 min on 16 vCPUs (AMD EPYC).", "pydefect, finite-size charge corrections, 42 runs: 2 to 4 s each on 4 vCPUs, summing to 1.7 min.", "Its runs, timed or not, include those on the perfect crystal, and any on an element, but not those behind its hull of competing phases."]}}